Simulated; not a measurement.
{"step": "SiH3CH3* → SiH2CH3* + H*", "covered_by": "iPr-dad*, 1 in the cell, or 0.6 a nm²", "abbreviations": {"iPr-dad": "1,4-diisopropyl-1,4-diazabutadiene, C8H16N2"}, "face": "NiSi(111)", "about": "Part of a network of reactions for the thermal atomic layer deposition of NiSi on itself. The slab was cut from the crystal at rev-vdW-DF2's lattice (a = 5.156, b = 3.364, c = 5.600 Å), and is 8.2 Å thick, with its lowest 57% of atoms held and Ni and Si outermost. In rev-vdW-DF2 it had the lowest surface energy, by only 1 to 3%, of 39 endings of 9 low-index faces that aren't polar, each in its smallest cell, at chemical potentials midway between those of the film's equilibria with its two neighbouring solids. In rev-vdW-DF2's tests of this slab with Cl, CO and an adatom, a finer k-mesh than the energies' moved an energy of adsorption by up to 0.01 eV (0.8%), a wider cell (where the site was the same) by 0.009 eV (0.7%), and more held layers by 0.03 eV (2.3%), where the percentages are of those energies' mean size.", "method": "Plane-wave PAW DFT in our DFT code. rev-vdW-DF2 made the structures and vibrations, from starts that learned potentials proposed, and r²SCAN+rVV10, optB88-vdW and RPBE are single points on those structures. optB88-vdW is close kin to rev-vdW-DF2, so their agreement shows little. RPBE has no dispersion, so it binds large fragments too weakly, to the slab and to each other. A star marks what is adsorbed. Energies are electronic, with no zero-point energy unless they say so. PET-MAD ran with D3 dispersion. The slab is Ni56Si64, with its lowest 68 atoms held, in a cell of 1.54 nm² by 25 Å, with a dipole correction. Its k-mesh is 2×2 shifted for structures and 3×3 shifted for energies, which are extrapolated from a Gaussian smearing of 0.2 eV. Each energy had a search for lower electronic states. rev-vdW-DF2's also tested for a magnet, and the other methods have spin only where it found one. In a bond or a structure the slab's atoms are marked (s) and the layer's (l), and z is from the slab's highest atom under the layer alone. Atoms count as bonded within 1.22 times the sum of their covalent radii plus 0.1 Å, and hollows of different stacking aren't told apart. Wavenumbers are with the slab held still, so by the reduced mass the stretch of a bond to one of its atoms is too low, by up to about half where that atom is much the lighter. The layer is held still too, so the stretch of a heavy atom's bond to one of its light atoms can be several times too low. The layer's copies are spectators, and whatever the equation names is added to them. Every structure has that same count, which stay whole on the slab but are arranged anew, and its energy is taken against the layer alone, as its own search arranged it, which needn't be the lowest way. What is added can squeeze the spectators into the rest of a small cell, which can cost more than on a wide face at this coverage. Only a metal atom that is added, bare or in a complex, may bond to spectators, and not if one of its ligands is their like. Any other bond to one counts as another species, and so as another step. Whether such a layer would form, or last at a process's temperature, isn't tested here. Each reactant and product is at its lowest found, in a cell of its own with the whole layer. But SiH3CH3* was sought by landing the free molecule, so a lower form may lie behind a barrier. A path may pass through such a form, and the values still count from the given one.", "the_layer_alone_in_rev-vdW-DF2": {"copies_by_their_bonds": {"C to 1 Si; N to 1 Si (×2)": 1}}, "search": "The learned potential PET-MAD began 18 scans and 40 guesses with the bonds half made, tried tops in 128 further arrangements of the spectators, and refined the lowest. DFT tried 4 of its lowest paths, and a lower one may exist. Moves between sites, of the spectators too, are taken to be faster than the step.", "known_errors": ["Against 15 barriers of small molecules on Ru, Rh, Ir and NiAl, derived from measurements (three are those of functionals that match molecular beams, one of them RPBE), the mean absolute error was 0.41 eV (46% of the mean size) in rev-vdW-DF2, 0.50 (55%) in r²SCAN+rVV10, 0.35 (39%) in optB88-vdW and 0.16 (18%) in RPBE. On average rev-vdW-DF2 put the 7 from the gas 0.56 eV (77%) too low, the 5 splittings on the surface 0.29 eV (31%) too low and the 3 recombinations 0.28 eV (22%) too high. In rev-vdW-DF2, 29 differences between them of over 0.2 eV (0.87 on average) were 58% off, and 86% had the right sign. So rev-vdW-DF2 missed our pass mark (0.2 eV and 25%, with differences under 50% off and 85% right in sign). RPBE met it. Trends between faces are barely tested. No measured case had a halogen, a precursor or a large ligand, or was on Mo or a silicide.", "That check is of clean faces. Among spectators only two values were checked, water's binding among O on Ru and CO's barrier to burning among O on Rh (with 0.44 of a layer, against the measured 0.5), and the mean absolute error was 0.18 eV (20% of the mean size) in rev-vdW-DF2, 0.33 (37%) in r²SCAN+rVV10, 0.18 (21%) in optB88-vdW and 0.27 (30%) in RPBE. These are too few for a pass.", "A lower arrangement may exist. A fragment that is no step's reactant has seldom had such a start.", "Of 161 random states and tops on covered faces, a search twice as long from another seed found one lower by over 0.1 eV for 29 (18%), by 1.12 eV at most, and only a higher one for 25. It found one for 1 of the 2 that had none.", "In 14 random cases with no spin in the narrower cells, VASP's r²SCAN+rVV10 gave the saddles' heights over their two ends within 0.008 eV of this program's on average (1.0% of their mean size), and 0.04 eV at worst."], "outcome": "The top is a saddle that was converged on DFT's forces, with a negative curvature along its mode. DFT relaxations from its two sides gave the structures before and after it. Those could stop at 0.05 eV/Å, so either may be a shelf and no true minimum. The saddle's mode hardly changes the reacting Si–H distance, so it's mainly another motion, such as a turn, a slide or an approach to the slab.", "top_above_the_reactants_eV": {"covered": {"rev-vdW-DF2": 0.22, "r²SCAN+rVV10": 0.16, "optB88-vdW": 0.28, "RPBE": 0.35, "range": "0.19 eV, 75% of their mean size (0.12 eV without RPBE)"}, "clean": {"rev-vdW-DF2": 0.18, "r²SCAN+rVV10": 0.12, "optB88-vdW": 0.28, "RPBE": 0.33}}, "top_above_the_free_molecule_eV": {"covered": {"rev-vdW-DF2": -0.17, "r²SCAN+rVV10": -0.23, "optB88-vdW": -0.18, "RPBE": 0.52, "range": "0.75 eV, 273% of their mean size (0.06 eV without RPBE)", "signs": "differ, but only by RPBE's"}, "clean": {"rev-vdW-DF2": -0.2, "r²SCAN+rVV10": -0.3, "optB88-vdW": -0.13, "RPBE": 0.48}}, "top_above_the_products_eV": {"covered": {"rev-vdW-DF2": 1.44, "r²SCAN+rVV10": 1.61, "optB88-vdW": 1.47, "RPBE": 1.43, "range": "0.18 eV, 12% of their mean size (0.17 eV without RPBE)"}, "clean": {"rev-vdW-DF2": 1.38, "r²SCAN+rVV10": 1.51, "optB88-vdW": 1.48, "RPBE": 1.48}}, "reaction_energy_eV": {"covered": {"rev-vdW-DF2": -1.22, "r²SCAN+rVV10": -1.45, "optB88-vdW": -1.19, "RPBE": -1.08, "range": "0.37 eV, 30% of their mean size (0.26 eV without RPBE)", "signs": "agree"}, "clean": {"rev-vdW-DF2": -1.2, "r²SCAN+rVV10": -1.39, "optB88-vdW": -1.19, "RPBE": -1.16}}, "rise_of_the_top_from_the_clean_face_eV": {"rev-vdW-DF2": 0.03, "r²SCAN+rVV10": 0.07, "optB88-vdW": -0.05, "RPBE": 0.05, "range": "0.12 eV, of values near zero (0.12 eV without RPBE)", "signs": "differ"}, "rates": {"about": "By transition-state theory, at kT/h over the highest in free energy of the top and the two sides, with no tunnelling, diffusion or count of equivalent paths. Where two fragments meet, a constant is per site, and is to be multiplied by both coverages. The adsorbate's atoms vibrate harmonically on a rigid slab, with imaginary modes and those under 50 cm⁻¹ raised to that, which understates the entropy of what is loosely bound. They leave out the layer's own vibrations and the entropy of its arrangements.", "°C": [200, 300, 400], "forward": {"rev-vdW-DF2_zero_point_change_to_the_top_eV": 0.0, "rev-vdW-DF2_prefactor_over_the_top_at_300_°C_per_s": "3.0e+11", "log10_rate_constant_per_s": {"rev-vdW-DF2": [9.1, 9.5, 9.8], "r²SCAN+rVV10": [9.8, 10.1, 10.3], "optB88-vdW": [8.5, 9.0, 9.3], "RPBE": [7.7, 8.4, 8.8], "range": [2.1, 1.7, 1.5], "range_without_RPBE": [1.3, 1.1, 1.0]}}, "backward": {"rev-vdW-DF2_zero_point_change_to_the_top_eV": 0.0, "rev-vdW-DF2_prefactor_over_the_top_at_300_°C_per_s": "5.7e+12", "log10_rate_constant_per_s": {"rev-vdW-DF2": [-2.5, 0.1, 2.0], "r²SCAN+rVV10": [-4.4, -1.4, 0.7], "optB88-vdW": [-2.9, -0.2, 1.8], "RPBE": [-2.5, 0.2, 2.1], "range": [1.9, 1.6, 1.4], "range_without_RPBE": [1.9, 1.5, 1.3]}}, "from_the_gas": {"about": "Of an ideal gas that is trapped at every collision, and then either leaves or takes this step, on 15 sites a nm². It assumes a free way to where the path begins, which may be a ready hole in the layer, so the real chance may be orders of magnitude lower.", "collisions_per_site_and_s_at_10_Pa": [12000.0, 11000.0, 10000.0], "log10_chance_per_collision_if_the_way_in_is_free": {"rev-vdW-DF2": [-1.9, -2.1, -2.1], "r²SCAN+rVV10": [-1.2, -1.5, -1.6], "optB88-vdW": [-1.7, -1.9, -2.0], "RPBE": [-9.2, -8.1, -7.3], "range": [8.0, 6.6, 5.7], "range_without_RPBE": [0.7, 0.6, 0.5]}}}, "in_rev-vdW-DF2": {"apart": {"SiH3CH3*": "no bond to the slab", "SiH2CH3*": "Si to 1 Si", "H*": "H to 1 Si"}, "along_the_path": {"before": {"eV_against_the_top_on_the_structures_mesh": -0.15, "parting_Si5–H7_Å": 1.49, "bonded": "it lies clear of the slab"}, "top": {"eV_against_the_top_on_the_structures_mesh": 0.0, "parting_Si5–H7_Å": 1.57, "bonded": "Si to 1 Ni; H to 1 Ni"}, "after": {"eV_against_the_top_on_the_structures_mesh": -0.61, "parting_Si5–H7_Å": 3.46, "bonded": "Si to 1 Si; H to 1 Ni and 1 Si"}}, "at_the_top": {"bonds_to_the_slab_Å": {"Si5–Ni(s)": [2.77], "H7–Ni(s)": [1.63]}, "own_bonds_Å": {"C1–H2": 1.1, "C1–H3": 1.1, "C1–H4": 1.1, "C1–Si5": 1.88, "Si5–H6": 1.5, "Si5–H7": 1.57, "Si5–H8": 1.49}, "bader_charge_e": 0.01, "bader_charges_e": {"C1": -0.72, "H2": 0.02, "H3": 0.01, "H4": 0.03, "Si5": 2.58, "H6": -0.65, "H7": -0.59, "H8": -0.66}, "work_function_eV": {"the_layer_alone": 3.88, "with_it": 3.7}, "wavenumbers_cm-1": "58i 42 66 99 131 154 373 441 577 674 730 826 844 905 1199 1237 1399 1410 1714 2114 2127 2940 3014 3020", "to_the_nearest_spectators_Å": ["H4–H(l) 2.34"], "structure_Å": "C1 0.00 0.00 3.31; H2 0.21 -1.05 3.55; H3 0.10 0.59 4.23; H4 0.76 0.34 2.59; Si5 -1.73 0.14 2.60; H6 -2.73 -0.50 3.52; H7 -1.77 -0.92 1.45; H8 -2.17 1.56 2.41; Ni(s) -1.89 -0.41 -0.10; H(l) 1.05 2.60 2.05"}}, "notes": ["Some of the clean face's values are from a cell of another width.", "The two faces' tops are bound in unlike ways, so their difference includes a change of path.", "In RPBE the reactant lies above the free molecule at this structure, so barriers and rates from that state mean little there."], "doubts": ["Some of these results are doubtful; see the notes after them."], "notes_on_the_results": {"doubts": ["In rev-vdW-DF2 1 of 5 starts of SiH3CH3* didn't stay as they were. The lowest of those became SiH2CH3* + H*, 0.11 eV below the given state, which may be short-lived."]}, "run_times": ["a search for a fragment's layers with the learned potential PET-MAD (276 atoms): 7,691 s on 16 vCPUs (AMD EPYC).", "anneals by molecular dynamics, and relaxations with a learned potential, and not DFT (146 atoms): 81 s on one shared H100.", "relaxations with a learned potential, and not DFT (146 atoms): 2 s on one shared H100.", "rev-vdW-DF2 relaxation of a slab in our DFT code, 4 runs (146 atoms): 213 to 655 s each on 16 vCPUs (AMD EPYC).", "rev-vdW-DF2 single point on a slab in our DFT code, with a search for lower electronic states, 4 runs (146 to 154 atoms): 151 to 984 s each on 16 vCPUs (AMD EPYC, Intel Xeon).", "a search for a fragment's poses with the learned potential PET-MAD (128 atoms): 429 s on 16 vCPUs (Intel Xeon).", "a search for a step's saddles with the learned potential PET-MAD, 2 runs (128 to 154 atoms): 2,665 to 6,927 s each on 16 vCPUs (AMD EPYC, Intel Xeon).", "a search for a fragment's poses among spectators with the learned potential PET-MAD (154 atoms): 498 s on 16 vCPUs (AMD EPYC).", "rev-vdW-DF2 search for a saddle and its ends in our DFT code, with the learned potential PET-MAD choosing the steps (154 atoms): 3,643 s on 16 vCPUs (Intel Xeon).", "r²SCAN+rVV10 single point on a slab in our DFT code, with a search for lower electronic states, 2 runs (146 to 154 atoms): 273 to 288 s each on 16 vCPUs (AMD EPYC).", "optB88-vdW single point on a slab in our DFT code, with a search for lower electronic states, 2 runs (146 to 154 atoms): 125 to 265 s each on 16 vCPUs (Intel Xeon).", "RPBE single point on a slab in our DFT code, with a search for lower electronic states, 2 runs (146 to 154 atoms): 93 to 96 s each on 16 vCPUs (AMD EPYC, Intel Xeon).", "rev-vdW-DF2 force constants of an adsorbate by finite differences in our DFT code, 2 runs (154 atoms): 742 to 854 s each on 16 vCPUs (Intel Xeon)."]}